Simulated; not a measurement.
{"formula": "Zr3Fe4Si4", "space_group": "Immm", "property": "magnetic moments under pressure", "method": {"name": "r²SCAN, from cells of slightly less and more volume with the shape and atoms relaxed, at 0 K", "program": "dft", "known_error": "In our tests of r²SCAN on three strongly magnetic metals, the net moment's fall with pressure was within 12% of the measured one in two of them, but three times too small in YFe₂, and in 29 crystals whose d ln m/d ln V was 1 or more, another meta-GGA found no magnetic order in half, and typically differed by a factor of two in the rest."}, "notes": ["The remaining notes are on the crystal's structure and ground state.", "r²SCAN puts the magnetic metals Cr, Fe and Co too low in energy beside many of their compounds, so one that has been made can seem unstable, most of all where that element is among its competing phases.", "r²SCAN can give a metal moments that are too large, or that the real one lacks, and can choose the wrong order."], "caution": "The crystal's structure or ground state is in some doubt; see the notes after the results.", "values": {"log_moment_slope_with_log_volume": 1.52, "hydrostatic_bulk_modulus_GPa": 151}, "structure": {"cell": {"a": 3.907, "b": 6.494, "c": 12.787}, "sites": [["Zr", "2a", 0, 0, 0], ["Zr", "4j", 0.5, 0, 0.3739], ["Fe", "8l", 0, 0.3146, 0.3253], ["Si", "4h", 0, 0.1907, 0.5], ["Si", "4i", 0, 0, 0.2203]], "relaxed_in": "r²SCAN", "starting_structure": "a calculated one from the Alexandria database"}, "ground_state": {"method": "r²SCAN", "program": "dft", "energy_above_hull_meV_per_atom": 19, "magnetic_order": "antiferromagnetic"}, "notes_on_the_results": {"notes": ["With 2% less and more volume (steps of 0.02 in ln V), and the shape and atoms relaxed, in the same magnetic order, the pressure changes by +3.16 and −2.90 GPa, which is a bulk modulus of 151 GPa. Each 1% of volume changes a by 0.31%, b by 0.36% and c by 0.32%.", "The integral of the spin density's size, which is 0.96 μB per atom, changes by −3.09% when squeezed and by +2.98% when stretched, so d ln m/d ln V is 1.52.", "The remaining notes are on the crystal's structure and ground state.", "In its magnetic order, a distortion shifts atoms by up to 0.02 Å, which is averaged out in the structure that is given."]}, "run_times": {"this_property": ["r²SCAN relaxation in a fixed cell, 7 runs (22 atoms, 288 k-points, spin-polarised): from 69 s (5 steps) to 3.1 min (3 steps) on 16 vCPUs, summing to 15 min."]}}